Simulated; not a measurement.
{"formula": "Ti3Nb3Al2", "space_group": "Pmmm", "property": "Bader charges", "method": {"name": "r²SCAN, with Bader's analysis of the density", "program": "our DFT code", "known_error": "In our tests on over 100 crystals, our DFT code's and VASP's mean charges of an element differed by 0.01 e in the median, and by about 0.3 e at most, in perchlorates, where our DFT code's match a calculation with all the electrons."}, "notes": ["Sites are numbered by element in the order of the structure's list, and are given only where an element's atoms differ by 0.05 e or more.", "A Bader charge is not an oxidation state: in a salt it's usually smaller, and in an alloy it also counts how the atoms share the space.", "Our own script averages the atoms' charges, and gives any maximum of the density on a bond between two like atoms of a non-metal or metalloid to those atoms.", "Electrons between the atoms, as in an electride, count as an atom's unless the density has a maximum there."], "caution": "The crystal's structure or ground state is in some doubt; see the notes after the results.", "values": {"mean_charges_e": {"Ti": 0.88, "Nb": -0.38, "Al": -0.74}, "charges_of_unlike_sites_e": {"Ti1": 0.84, "Ti2": 0.97, "Ti3": 0.82, "Nb1": -0.22, "Nb2": -0.47}, "mean_basin_volumes_Å3": {"Ti": 12.4, "Nb": 20.3, "Al": 18.8}}, "structure": {"cell": {"a": 4.212, "b": 4.449, "c": 7.229}, "sites": [["Ti", "1a", 0, 0, 0], ["Ti", "1c", 0, 0, 0.5], ["Ti", "1f", 0.5, 0.5, 0], ["Nb", "1h", 0.5, 0.5, 0.5], ["Nb", "2r", 0, 0.5, 0.2491], ["Al", "2s", 0.5, 0, 0.2474]], "relaxed_in": "r²SCAN", "starting_structure": "a calculated one from the Alexandria database"}, "ground_state": {"method": "r²SCAN", "program": "our DFT code", "energy_above_hull_meV_per_atom": 30, "magnetic_order": "ferrimagnetic", "kind_of_order_is_decided_in_this_method": false}, "notes_on_the_results": {"notes": ["The remaining notes are on the crystal's structure and ground state.", "DFT often gives a metal weak moments that the real one lacks, so this one's may not be real."]}, "run_times": {"this_property": ["Our DFT code, r²SCAN single point with Bader charges (8 atoms, 640 k-points, spin-polarised): 43 s on 16 vCPUs (AMD EPYC)."]}}